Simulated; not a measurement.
{"film": "Ir", "face": "Ir(111)", "precursor": "Ir(acac)3", "co_reactants": ["(CH3)2NNH2"], "abbreviations": {"Hacac": "acetylacetone (enol), C5H8O2", "acac": "acetylacetonate, C5H7O2"}, "about": "A calculated cycle of thermal atomic layer deposition (ALD), in growth on one face of the film itself, so it says nothing of nucleation on another material. Its values are calculated, and use a measurement only where they say so. The precursor and the process may never have been tried, and volatility wasn't calculated. * marks an adsorbed species, (g) a gas and (s) a solid. Formulas show which atoms are joined, and no multiple bonds.", "caveat": "In rev-vdW-DF2's tests of this slab with Cl, CO and an adatom, a finer k-mesh than the energies' moved an energy of adsorption by up to 0.02 eV (1.0%), a wider cell (where the site was the same) by 0.05 eV (2.3%), and more held layers by 0.06 eV (2.9%), where the percentages are of those energies' mean size.", "series": ["Thermal ALD on Ir(111) with (CH3)2NNH2, in which the metal's precursor changes", "Thermal ALD on Ir(111) from Ir(acac)3, in which the co-reactant changes", "Thermal ALD from Ir(acac)3 and (CH3)2NNH2, in which the film or its face changes"], "conditions": "Ir(acac)3 at 10 Pa for 2 s, then (CH3)2NNH2 at 100 Pa for 10 s, each followed by 5 s in vacuum.", "method": {"slab": "The slab was cut from the crystal at rev-vdW-DF2's lattice (a = 3.859 Å), and is 11.1 Å thick, with its lowest 67% of atoms held.", "dft": "Plane-wave PAW DFT in our DFT code. Each adsorbed fragment and each step was calculated alone on a slab about 11 to 14 Å wide. Learned potentials proposed poses and paths, and rev-vdW-DF2 gave the structures and the adsorbates' harmonic vibrations. r²SCAN+rVV10, optB88-vdW and RPBE are single points on those. optB88-vdW is close kin to rev-vdW-DF2, so their agreement shows little. RPBE has no dispersion, and can leave a molecule unbound on those structures, which acts as a false barrier to its landing, so its kinetics means little for bulky precursors.", "network": "The steps were listed by rule: the loss of each ligand, the scissions of small fragments, chosen transfers of H and of ligands, and the ways to volatile products. A step outside that list may be faster. A metal complex or silane that any of our cycles doses is taken only in the pose in which it lands, even where a step makes it on the face. Some have a form that is lower by 0.2 to about 2 eV, so such a step can be far too slow. A larger ligand breaks down only by the one or two routes that a rough search with the learned potential PET-MAD found easiest, and takes H in one order. That choice matters: for one Ru precursor, adding other cycles' carbon fragments cut the growth 7 to 600 times, and the precursor's own deposition thousands of times.", "rates": "Harmonic transition-state theory, on the adsorbates' own modes less a saddle's lowest, with those under 50 cm⁻¹ raised to that, and ideal gases with their full entropy. There's no tunnelling, and equivalent paths count once. Diffusion and a molecule's landing in its adsorbed state are assumed to have no barrier. An atom joins or leaves a solid, with no barrier, as a bare adatom. On a flat face a lone one usually lies well above the solid, so the last ligand may leave more easily at a real step or island. A metal atom can also do so with one of the face's O, as at a kink, and in a further run with one halogen. Either can give etching, which may or may not be real. Where DFT's layers of a compound film's own elements, or of Al or Zn, gather into islands, atoms also pass straight between those and the solids, which can speed etching as well as growth, though a step's values are a lone adatom's. Other atoms first have to leave theirs.", "simulation": "Our own mean-field rate equations, with 15 sites a nm² and nothing fitted to measurements, ran from the clean face for up to 100 cycles. Residues can go on building up for thousands, so even a growth that isn't marked as still changing may later fall, or stop. By-products never return, one with a metal, Si or B but no C or H leaves no faster than its vapour pressure in that functional allows (where it isn't also a reactant, and the calculated solids and 100 Pa of O2 can make it up; RPBE's is often many powers of ten above the others', and can give false etching), and the face keeps its structure. In a cycle, residues stay on top and block the face, and a solid that their chemical potentials favour is only noted. The precursor was also run by itself, on the steps that all its cycles on this face share, and once more with its metal's carbides, nitrides, oxides and phosphides free to grow and one atomic layer of the film within reach. Any carbon of its own can also become graphite, with no barrier, in a third such run, and in no other. In those three its own O, and its N except on a nitride, are crowded as its other fragments are. No other solid has a surface of its own, so the model can miss the growth of an oxide that ends a real window. The cycles ended sooner only where they repeated exactly, or were very slow to integrate. Any others are marked as still changing if their deposit varied by over 5% plus 0.005 atoms a nm² in the last 30, unless they swing. A swing's mean can depend on the time steps. Bare foreign adatoms that are under 1e-20 a site name no solid, unless the face also holds islands of them, or bare carbon chains.", "crowding": "A fragment's binding weakens as in DFT's layers of it, or of one with the same two or more atoms other than H, and steeply beyond the densest, which a small cell can make too sharp for a large ligand. Any other, and NH3, is raised by the layer's spreading pressure times its van der Waals footprint, and if it's volatile by at most its binding. Any attraction in DFT's layers is left out, unless single atoms gather into islands. A gas with a calculated vapour pressure counts as volatile above 1e-4 Pa, a sharp switch that can itself start or stop the growth. Only this cycle's own layers lend their curves, so another cycle on this face may crowd the same fragment differently. A molecule that may lie on top of the layer takes almost no room, so one that evaporates slowly can pile up past a layer. A metal complex's saddle is raised as its reactants are, and any other by the mean of its two sides. There are no hydrogen bonds between unlike species, so NH3 and H2O are hindered too much. In 5678 of our rev-vdW-DF2 calculations of a fragment or a saddle in a layer of another, made after this rule was chosen, the mean rise was 0.52 eV, and 0.80 eV by this rule, whose mean error was 0.50 eV (77% of the rises' mean size). 40% of those layers were of O, CO, Cl or F, and 75% on pure metals. A full layer can jam, since a step's products need their whole size in it, which can give a false lack of growth. Growth can be very sensitive to those sizes: making one residue 7% smaller cut one cycle's a hundredfold, and giving fragments that differ only in H their own sizes, in place of one, moved some onsets by over 200 K, in several functionals alike. The model also assumes that H crowds only H, that bare metal atoms crowd only each other, that a co-reactant's own O, N, halogen, Si, B, Al or Zn species crowd only each other (but for O beside a halide or oxide precursor), and that all the rest crowd each other. In DFT's layers those groups do crowd each other. The assumption stands in for a real layer's defects and for reactions on top of it, so the groups' amounts can add up to more than a real face holds. One further run has a single group. Where a layer was calculated in two cells, and its lone fragment binds more strongly in the wider one than in the narrower, that gain is left out, as is any smaller repulsion."}, "checks_against_measurements": ["This model missed our pass mark against published processes (70% of each outcome right, and temperatures within 50 K, better than guessing their median and 75% in order). So did an earlier version, whose cases guided its changes. It ran at its own doses, on flat faces, and is fitted to no case, but wasn't built blind to any. Growth counted, self-limited or not, at any temperature that the paper tried, unless one foreign solid stayed favoured. The figures are rev-vdW-DF2's. Its new cases are too few for a pass. Of 6 processes that grew the metal, it grew it in 3, but all of those are just old cases with one more dose. In 6 that grew an oxide or a nitride, it grew no metal, but nothing else either. For 7 precursors, its temperatures of decomposition were a mean 219 K from the published ones (42% of the absolute temperature; +162 K with its sign), or 120 K (23%; +40 K) if their carbon can become graphite, against 85 K for guessing their median. Many of the published ones are only upper bounds, and one is disputed. On the old cases, which are no test of the changes, it grew the metal in 19 of the 24 that did (RPBE in 4, and rev-vdW-DF2 in 2 if every adsorbate crowds every other), and wrongly in 3 of the 11 that didn't. It was off by 78 K (16%; +58 K) in 18 lowest reported temperatures of growth, against 47 K for guessing, and by 267 K (50%; +255 K) in 8 of decomposition, or 126 K (24%; +37 K) with graphite, against 86 K. Temperatures outside 50 to 650 °C count as those ends, and without graphite 9 of the 15 precursors didn't decompose below 650 °C. Most of the processes that grew the metal burn the ligands of Ru, Rh or Ir, and none confirms the model's growth from a chloride, or of a silicide or an aluminide.", "Against the tabulated enthalpies of 26 whole reactions of 12 precursors (halides, carbonyls and RuO₄), for each molecule of precursor, the mean absolute error was 1.57 eV (47% of the mean size) in rev-vdW-DF2, 1.59 (47%) in r²SCAN+rVV10, 1.94 (57%) in optB88-vdW and 1.76 (52%) in RPBE. Every one was too far uphill in every method, so the methods' spread doesn't show this error. VASP repeated three of them in all but RPBE, and was a further 0.05 to 0.36 eV uphill (2% to 13% of the error). In rev-vdW-DF2, 93 differences between them of over 0.3 eV (5.1 on average) were 15% off, and 95% had the right sign. So rev-vdW-DF2 missed our pass mark (0.5 eV and 15%). For 3 that burn two precursors' ligands, the mean absolute error was 5.53 eV (8.9% of the mean size) in rev-vdW-DF2, 4.46 (7.1%) in r²SCAN+rVV10, 5.67 (9.1%) in optB88-vdW and 4.88 (7.8%) in RPBE. So rev-vdW-DF2 missed our pass mark (the same).", "Against 15 barriers of small molecules on Ru, Rh, Ir and NiAl, derived from measurements (three are those of functionals that match molecular beams, one of them RPBE), the mean absolute error was 0.41 eV (46% of the mean size) in rev-vdW-DF2, 0.50 (55%) in r²SCAN+rVV10, 0.35 (39%) in optB88-vdW and 0.16 (18%) in RPBE. On average rev-vdW-DF2 put the 7 from the gas 0.56 eV (77%) too low, the 5 splittings on the surface 0.29 eV (31%) too low and the 3 recombinations 0.28 eV (22%) too high. In rev-vdW-DF2, 29 differences between them of over 0.2 eV (0.87 on average) were 58% off, and 86% had the right sign. So rev-vdW-DF2 missed our pass mark (0.2 eV and 25%, with differences under 50% off and 85% right in sign). RPBE met it. Trends between faces are barely tested. No measured case had a halogen, a precursor or a large ligand, or was on Mo or a silicide.", "Against 9 binding energies of H, O and small molecules on Ru, Rh and Ir, derived from measurements, the mean absolute error was 0.33 eV (29% of the mean size) in rev-vdW-DF2, 0.49 (43%) in r²SCAN+rVV10, 0.33 (29%) in optB88-vdW and 0.29 (25%) in RPBE. In rev-vdW-DF2, all of them were too strong. RPBE's error is mostly that of NH₃ and two alkanes, which it binds too weakly or not at all. In rev-vdW-DF2, 7 differences between them of over 0.2 eV (0.61 on average) were 25% off, and 100% had the right sign. So rev-vdW-DF2 missed our pass mark (0.2 eV and 25%, with differences under 50% off and 85% right in sign). Trends between faces are barely tested. No measured case had a halogen, a precursor or a large ligand, or was on Mo or a compound."], "this_network": {"fragments": 84, "steps": {"with a saddle": 139, "with an estimated top": 3}, "layers": 17}, "how_steps_are_given": "Each functional's list is the reaction energy and the barrier (electronic, in eV), and log10 of the rate constant per second at 200, 300 and 400 °C. All are for the bare face, and count from reactants that lie apart, so crowding changes them. A rate is the constant times each reactant's coverage, and a landing's is for one site at its dose's pressure. The bonds and the prefactor are rev-vdW-DF2's, and the prefactor goes with the electronic barrier at 300 °C. The lists of fastest steps rank only scissions, chosen transfers and desorption, and not additions or most other reverse steps, which may be faster.", "cycle": {"simulation": "rev-vdW-DF2's at 325 °C", "outcome": "self-limited growth, with solid C favoured", "its last cycle's balance for each Ir atom, to two figures, without traces but with side reactions, which an endless supply of gas can make huge": "Ir(acac)3(g) + 3400 (CH3)2NNH2(g) → Ir(s) + 2400 CH3NCH2(g) + 1.2 CH2NH(g) + 0.093 C2H2(g) + 2000 HCN(g) + 6 CO(g) + 4500 H2(g) + 470 N2(g) + 1400 NH3(g)", "route": "One closed route along that cycle's net flows, for one unit of Ir. Others run beside it, so its net reaction needn't be the balance.", "net": {"reaction": "Ir(acac)3(g) + 9 (CH3)2NNH2(g) → Ir(s) + 9 CH3NCH2(g) + 9 HCN(g) + 6 CO(g) + 39/2 H2(g)", "electronic energy, and free energy at 200, 300 and 400 °C with each gas at 1 bar, in eV": {"rev-vdW-DF2": [25.56, -3.51, -8.35, -13.25], "r²SCAN+rVV10": [29.02, -0.04, -4.89, -9.79], "optB88-vdW": [24.02, -5.04, -9.89, -14.78], "RPBE": [19.56, -9.51, -14.36, -19.25]}, "agreement": "The functionals agree on the sign at 300 °C, where they differ by up to 9.47 eV, or 101% of its mean size.", "by_other_methods": {"about": "Enthalpy at 298 K, partly from measurement. The gases and the solid's free atoms are in each method, in Gaussians, with rev-vdW-DF2's vibrations. The atoms condense by their elements' measured enthalpies of sublimation (CRC Handbook, 2000), and a compound forms from its elements in rev-vdW-DF2. It has no spin–orbit coupling, whose lowering of a heavy atom would put deposition further downhill. No rate or simulation uses it. Against the tabulated enthalpies of 12 reductions of gaseous halides and oxides by H₂, the mean absolute error was 0.46 eV (20% of the mean size) in ωB97M-V, 0.55 (23%) in ωB97M(2) and 0.35 (15%) in CCSD(T). So ωB97M-V missed our pass mark (0.5 eV and 15%). On the 26 reactions by which the slabs' methods were checked, the mean absolute error was 0.72 eV (21% of the mean size) in ωB97M-V, 0.85 (25%) in ωB97M(2) and 0.32 (9.4%) in CCSD(T). On the 3 that burn ligands, the mean absolute error was 1.68 eV (2.7% of the mean size) in ωB97M-V, 1.68 (2.7%) in ωB97M(2) and 0.32 (2.1%) in CCSD(T) (on the 1 that gave a value). No scored case had Rh or Ir.", "enthalpy_at_25_°C_eV": {"ωB97M-V": 18.46, "ωB97M(2)": 17.94}}}, "doses": [{"dose": "Ir(acac)3", "sum": "Ir(acac)3(g) + 6 N* → Ir(s) + 6 HCN(g) + 6 CO(g) + 15/2 H2(g) + 3 C*", "steps": [{"step": "Ir(acac)3(g) → Ir(acac)3*", "rev-vdW-DF2": [-2.22, 0.0, 3.6, 3.5, 3.5], "r²SCAN+rVV10": [-3.06, 0.0, 3.6, 3.5, 3.5], "optB88-vdW": [-2.22, 0.0, 3.6, 3.5, 3.5], "RPBE": [1.53, 1.53, -22.2, -19.4, -17.3]}, {"step": "Ir(acac)3* → Ir(CH3C(O)CC(CH3)O)(acac)2* + H*", "rev-vdW-DF2": [-0.91, 0.5, 9.5, 10.2, 10.7], "r²SCAN+rVV10": [-1.14, 0.5, 9.6, 10.3, 10.8], "optB88-vdW": [-0.9, 0.57, 8.8, 9.6, 10.2], "RPBE": [0.07, 0.55, 9.0, 9.8, 10.4], "bonds_at_the_saddle": "C–H 1.54 Å", "log10_prefactor": 14.6}, {"step": "Ir(CH3C(O)CC(CH3)O)(acac)2* → Ir(acac)2* + CH3C(O)CC(CH3)O*", "rev-vdW-DF2": [-0.49, 0.66, 6.4, 7.6, 8.5], "r²SCAN+rVV10": [-0.49, 0.75, 5.4, 6.8, 7.8], "optB88-vdW": [-0.45, 0.67, 6.3, 7.6, 8.4], "RPBE": [-1.0, 0.49, 8.2, 9.1, 9.8], "bonds_at_the_saddle": "Ir–O 3.27 Å", "log10_prefactor": 13.4}, {"step": "Ir(acac)2* → Ir(CH3C(O)CC(CH3)O)(acac)* + H*", "rev-vdW-DF2": [-0.8, 0.57, 8.1, 8.8, 9.3], "r²SCAN+rVV10": [-0.83, 0.56, 8.3, 8.9, 9.4], "optB88-vdW": [-0.54, 0.87, 5.0, 6.2, 7.1], "RPBE": [-0.56, 1.08, 2.8, 4.4, 5.5], "bonds_at_the_saddle": "C–H 1.50 Å", "log10_prefactor": 13.9}, {"step": "Ir(CH3C(O)CC(CH3)O)(acac)* → Ir(acac)* + CH3C(O)CC(CH3)O*", "rev-vdW-DF2": [0.24, 0.96, 4.0, 5.8, 7.1], "r²SCAN+rVV10": [0.2, 0.96, 4.0, 5.8, 7.1], "optB88-vdW": [0.21, 0.89, 4.7, 6.5, 7.6], "RPBE": [-0.28, 0.7, 6.8, 8.2, 9.1], "bonds_at_the_saddle": "Ir–O 2.69 Å", "log10_prefactor": 14.3}, {"step": "Ir(acac)* → Ir(CH3C(O)CC(CH3)O)* + H*", "rev-vdW-DF2": [-0.18, 0.9, 5.1, 6.5, 7.6], "r²SCAN+rVV10": [-0.25, 0.91, 4.9, 6.4, 7.5], "optB88-vdW": [-0.1, 0.95, 4.4, 6.0, 7.2], "RPBE": [0.08, 1.09, 3.0, 4.9, 6.1], "bonds_at_the_saddle": "C–H 1.50 Å", "log10_prefactor": 14.4}, {"step": "Ir(CH3C(O)CC(CH3)O)* → Ir* + CH3C(O)CC(CH3)O*", "rev-vdW-DF2": [0.32, 0.93, 3.7, 5.5, 6.7], "r²SCAN+rVV10": [0.33, 0.97, 3.3, 5.1, 6.4], "optB88-vdW": [0.27, 0.83, 4.8, 6.3, 7.4], "RPBE": [0.18, 0.78, 5.3, 6.7, 7.8], "bonds_at_the_saddle": "Ir–O 2.68 Å", "log10_prefactor": 13.6}, {"step": "CH3C(O)CC(CH3)O* → CH3C(C)O* + CH3CO*", "times": "3", "rev-vdW-DF2": [-0.19, 0.73, 5.0, 6.3, 7.1], "r²SCAN+rVV10": [-0.17, 0.74, 4.9, 6.2, 7.1], "optB88-vdW": [-0.17, 0.83, 4.0, 5.4, 6.4], "RPBE": [-0.48, 0.88, 3.5, 5.0, 6.0], "bonds_at_the_saddle": "C–C 1.90 Å", "log10_prefactor": 12.7}, {"step": "CH3C(C)O* → CH3CO* + C*", "times": "3", "rev-vdW-DF2": [-0.16, 0.63, 5.1, 6.3, 7.0], "r²SCAN+rVV10": [-0.36, 0.52, 6.3, 7.2, 7.8], "optB88-vdW": [-0.11, 0.71, 4.3, 5.6, 6.5], "RPBE": [0.12, 0.95, 1.7, 3.4, 4.6], "bonds_at_the_saddle": "C–C 1.96 Å", "log10_prefactor": 11.8}, {"step": "CH3CO* → CH2CO* + H*", "times": "6", "rev-vdW-DF2": [0.23, 0.95, 3.2, 4.7, 5.8], "r²SCAN+rVV10": [0.11, 0.88, 3.9, 5.4, 6.4], "optB88-vdW": [0.33, 1.08, 1.8, 3.5, 4.8], "RPBE": [0.49, 1.19, 0.6, 2.6, 4.0], "bonds_at_the_saddle": "C–H 1.48 Å", "log10_prefactor": 13.1}, {"step": "CH2CO* → CHCO* + H*", "times": "6", "rev-vdW-DF2": [-0.23, 0.38, 10.8, 11.3, 11.7], "r²SCAN+rVV10": [-0.17, 0.45, 10.1, 10.7, 11.2], "optB88-vdW": [-0.22, 0.42, 10.3, 10.9, 11.4], "RPBE": [-0.35, 0.26, 12.1, 12.4, 12.6], "bonds_at_the_saddle": "C–H 1.43 Å", "log10_prefactor": 14.7}, {"step": "CHCO* → CO* + CH*", "times": "6", "rev-vdW-DF2": [-1.31, 0.41, 9.4, 10.1, 10.6], "r²SCAN+rVV10": [-1.49, 0.37, 9.9, 10.5, 10.9], "optB88-vdW": [-1.3, 0.44, 9.2, 9.9, 10.4], "RPBE": [-1.37, 0.39, 9.6, 10.3, 10.8], "bonds_at_the_saddle": "C–C 1.66 Å", "log10_prefactor": 13.7}, {"step": "CO* → CO(g)", "times": "6", "rev-vdW-DF2": [2.18, 2.18, -6.5, -2.7, 0.0], "r²SCAN+rVV10": [2.43, 2.43, -9.2, -4.8, -1.8], "optB88-vdW": [2.13, 2.13, -6.0, -2.3, 0.4], "RPBE": [1.8, 1.8, -2.5, 0.7, 2.9], "log10_prefactor": 16.5}, {"step": "CH* + N* → HCN*", "times": "6", "rev-vdW-DF2": [0.89, 1.75, -5.2, -1.9, 0.4], "r²SCAN+rVV10": [0.99, 1.85, -6.3, -2.8, -0.4], "optB88-vdW": [0.82, 1.75, -5.2, -2.0, 0.3], "RPBE": [0.8, 1.7, -4.7, -1.5, 0.7], "bonds_at_the_saddle": "C–N 1.71 Å", "log10_prefactor": 13.5}, {"step": "HCN* → HCN(g)", "times": "6", "rev-vdW-DF2": [1.42, 1.42, 2.4, 5.0, 6.7], "r²SCAN+rVV10": [1.67, 1.67, -0.2, 2.8, 4.9], "optB88-vdW": [1.27, 1.27, 3.9, 6.2, 7.8], "RPBE": [0.67, 0.67, 10.3, 11.5, 12.3], "log10_prefactor": 17.4}, {"step": "2 H* → H2*", "times": "15/2", "rev-vdW-DF2": [0.96, 1.01, 4.0, 6.0, 7.3], "r²SCAN+rVV10": [1.18, 1.19, 2.2, 4.4, 6.0], "optB88-vdW": [0.88, 0.95, 4.7, 6.5, 7.8], "RPBE": [0.77, 0.93, 4.9, 6.7, 7.9], "bonds_at_the_saddle": "H–H 0.76 Å", "log10_prefactor": 14.9}, {"step": "H2* → H2(g)", "times": "15/2", "rev-vdW-DF2": [0.05, 0.05, 11.1, 11.0, 11.0], "r²SCAN+rVV10": [0.06, 0.06, 11.0, 10.9, 10.9], "optB88-vdW": [0.06, 0.06, 11.0, 10.9, 10.9], "RPBE": [-0.02, 0.0, 11.8, 11.6, 11.5], "log10_prefactor": 11.4}, {"step": "Ir* → Ir(s)", "reaction_energy_eV": {"rev-vdW-DF2": -1.83, "r²SCAN+rVV10": -1.93, "optB88-vdW": -1.73, "RPBE": -1.72}}]}, {"dose": "(CH3)2NNH2", "sum": "9 (CH3)2NNH2(g) + 3 C* → 9 CH3NCH2(g) + 3 HCN(g) + 12 H2(g) + 6 N*", "steps": [{"step": "(CH3)2NNH2(g) → (CH3)2NNH2*", "times": "9", "rev-vdW-DF2": [-1.85, 0.0, 5.0, 5.0, 4.9], "r²SCAN+rVV10": [-2.19, 0.0, 5.0, 5.0, 4.9], "optB88-vdW": [-1.83, 0.0, 5.0, 5.0, 4.9], "RPBE": [-0.47, 0.0, 3.8, 3.1, 2.7]}, {"step": "(CH3)2NNH2* → N(CH3)2* + NH2*", "times": "9", "rev-vdW-DF2": [-0.88, 0.2, 11.5, 11.8, 12.0], "r²SCAN+rVV10": [-0.96, 0.29, 10.6, 11.0, 11.3], "optB88-vdW": [-0.86, 0.17, 11.9, 12.1, 12.2], "RPBE": [-0.81, 0.2, 11.5, 11.8, 12.0], "bonds_at_the_saddle": "N–N 1.90 Å", "log10_prefactor": 13.5}, {"step": "N(CH3)2* → CH3NCH2* + H*", "times": "9", "rev-vdW-DF2": [-0.54, 0.39, 9.7, 10.3, 10.7], "r²SCAN+rVV10": [-0.6, 0.35, 10.1, 10.6, 10.9], "optB88-vdW": [-0.48, 0.48, 8.7, 9.5, 10.0], "RPBE": [-0.46, 0.46, 8.9, 9.6, 10.1], "bonds_at_the_saddle": "C–H 1.40 Å", "log10_prefactor": 13.6}, {"step": "CH3NCH2* → CH3NCH2(g)", "times": "9", "rev-vdW-DF2": [1.98, 1.98, -1.9, 1.6, 4.1], "r²SCAN+rVV10": [2.27, 2.27, -4.9, -0.9, 1.9], "optB88-vdW": [1.9, 1.9, -1.1, 2.3, 4.6], "RPBE": [0.85, 0.85, 10.2, 11.6, 12.6], "log10_prefactor": 19.0}, {"step": "NH2* → NH* + H*", "times": "9", "rev-vdW-DF2": [-0.21, 1.04, 3.8, 5.5, 6.6], "r²SCAN+rVV10": [-0.25, 1.05, 3.7, 5.4, 6.6], "optB88-vdW": [-0.19, 1.1, 3.2, 5.0, 6.2], "RPBE": [-0.15, 1.13, 2.9, 4.7, 6.0], "bonds_at_the_saddle": "N–H 1.36 Å", "log10_prefactor": 14.6}, {"step": "NH* → H* + N*", "times": "9", "rev-vdW-DF2": [0.21, 1.19, 2.1, 4.1, 5.5], "r²SCAN+rVV10": [0.14, 1.21, 2.0, 4.0, 5.4], "optB88-vdW": [0.23, 1.24, 1.6, 3.7, 5.1], "RPBE": [0.23, 1.2, 2.1, 4.1, 5.5], "bonds_at_the_saddle": "N–H 1.41 Å", "log10_prefactor": 14.6}, {"step": "C* + H* → CH*", "times": "3", "rev-vdW-DF2": [-0.47, 0.63, 6.5, 7.6, 8.4], "r²SCAN+rVV10": [-0.37, 0.68, 6.0, 7.2, 8.1], "optB88-vdW": [-0.5, 0.66, 6.2, 7.3, 8.2], "RPBE": [-0.54, 0.62, 6.6, 7.7, 8.5], "bonds_at_the_saddle": "C–H 1.53 Å", "log10_prefactor": 13.2}, {"step": "CH* + N* → HCN*", "times": "3", "values": "as above"}, {"step": "HCN* → HCN(g)", "times": "3", "values": "as above"}, {"step": "2 H* → H2*", "times": "12", "values": "as above"}, {"step": "H2* → H2(g)", "times": "12", "values": "as above"}]}]}, "competing_reactions": {"fastest_steps_of_each_reactant_and_ligand": {"Ir(acac)3*": [{"step": "Ir(acac)3* → Ir(CH3C(O)CC(CH3)O)(acac)2* + H*", "values": "as above"}, {"step": "Ir(acac)3* → Ir(acac)3(g)", "rev-vdW-DF2": [2.22, 2.22, -1.2, 3.0, 5.9], "r²SCAN+rVV10": [3.06, 3.06, -10.1, -4.4, -0.3], "optB88-vdW": [2.22, 2.22, -1.2, 3.0, 5.9], "RPBE": [-1.53, 0.0, 13.0, 13.1, 13.1], "log10_prefactor": 22.5}, {"step": "Ir(acac)3* + H* → Ir(acac)2* + Hacac*", "note": "Its top isn't a converged saddle, but is held where a learned potential's was.", "rev-vdW-DF2": [-0.9, -0.5, 2.1, 3.9], "r²SCAN+rVV10": [-1.02, -0.5, 2.0, 3.8], "optB88-vdW": [-0.87, 1.56, -1.8, 1.0, 2.9], "RPBE": [-0.32, 2.11, -7.6, -3.8, -1.2], "log10_prefactor": 14.7}], "(CH3)2NNH2*": [{"step": "(CH3)2NNH2* → N(CH3)2* + NH2*", "values": "as above"}, {"step": "(CH3)2NNH2* → CH3N(CH2)NH2* + H*", "rev-vdW-DF2": [-0.43, 0.74, 7.0, 8.1, 8.9], "r²SCAN+rVV10": [-0.52, 0.77, 6.7, 7.9, 8.7], "optB88-vdW": [-0.35, 0.8, 6.3, 7.6, 8.4], "RPBE": [-0.29, 0.68, 7.5, 8.6, 9.3], "bonds_at_the_saddle": "C–H 1.52 Å", "log10_prefactor": 14.6}, {"step": "(CH3)2NNH2* → (CH3)2NNH2(g)", "rev-vdW-DF2": [1.85, 1.85, -0.4, 2.8, 5.0], "r²SCAN+rVV10": [2.19, 2.19, -4.1, -0.2, 2.4], "optB88-vdW": [1.83, 1.83, -0.2, 3.0, 5.2], "RPBE": [0.47, 0.47, 13.0, 13.1, 13.1], "log10_prefactor": 19.0}], "acac*": [{"step": "acac* → CH3C(O)CC(CH3)O* + H*", "rev-vdW-DF2": [-0.39, 0.5, 9.4, 10.2, 10.7], "r²SCAN+rVV10": [-0.48, 0.52, 9.2, 10.0, 10.5], "optB88-vdW": [-0.36, 0.51, 9.2, 10.0, 10.6], "RPBE": [-0.46, 0.32, 11.2, 11.7, 12.0], "bonds_at_the_saddle": "C–H 1.48 Å", "log10_prefactor": 14.5}, {"step": "acac* → CH3C(CH)O* + CH3CO*", "rev-vdW-DF2": [-0.71, 0.39, 9.1, 9.8, 10.3], "r²SCAN+rVV10": [-0.8, 0.41, 9.0, 9.7, 10.2], "optB88-vdW": [-0.7, 0.37, 9.3, 10.0, 10.4], "RPBE": [-0.94, 0.36, 9.5, 10.1, 10.6], "bonds_at_the_saddle": "C–C 2.10 Å", "log10_prefactor": 13.2}]}, "the_precursor_alone": {"about": "One dose and purge of the precursor on the clean face at 400 °C, in rev-vdW-DF2's simulation.", "gases_given_off_less_taken_up_per_nm2": {"H2(g)": 4.9, "CO(g)": 2.9, "Ir(acac)3(g)": -0.48}, "left_on_each_nm2": {"C*": 4.0, "CH*": 0.16}, "one_of_its_routes": "Ir(acac)3(g) → Ir(s) + 6 CO(g) + 21/2 H2(g) + 9 C*", "steps": [{"step": "Ir(acac)3(g) → Ir(acac)3*", "values": "as above"}, {"step": "Ir(acac)3* → Ir(CH3C(O)CC(CH3)O)(acac)2* + H*", "values": "as above"}, {"step": "Ir(CH3C(O)CC(CH3)O)(acac)2* → Ir(acac)2* + CH3C(O)CC(CH3)O*", "values": "as above"}, {"step": "Ir(acac)2* → Ir(CH3C(O)CC(CH3)O)(acac)* + H*", "values": "as above"}, {"step": "Ir(CH3C(O)CC(CH3)O)(acac)* → Ir(acac)* + CH3C(O)CC(CH3)O*", "values": "as above"}, {"step": "Ir(acac)* → Ir(CH3C(O)CC(CH3)O)* + H*", "values": "as above"}, {"step": "Ir(CH3C(O)CC(CH3)O)* → Ir* + CH3C(O)CC(CH3)O*", "values": "as above"}, {"step": "CH3C(O)CC(CH3)O* → CH3C(C)O* + CH3CO*", "times": "3", "values": "as above"}, {"step": "CH3C(C)O* → CH3CO* + C*", "times": "3", "values": "as above"}, {"step": "CH3CO* → CH2CO* + H*", "times": "6", "values": "as above"}, {"step": "CH2CO* → CHCO* + H*", "times": "6", "values": "as above"}, {"step": "CHCO* → CO* + CH*", "times": "6", "values": "as above"}, {"step": "CO* → CO(g)", "times": "6", "values": "as above"}, {"step": "CH* → C* + H*", "times": "6", "rev-vdW-DF2": [0.47, 1.1, 2.6, 4.5, 5.8], "r²SCAN+rVV10": [0.37, 1.05, 3.2, 4.9, 6.2], "optB88-vdW": [0.5, 1.17, 1.9, 3.9, 5.3], "RPBE": [0.54, 1.17, 1.9, 3.9, 5.3], "bonds_at_the_saddle": "C–H 1.53 Å", "log10_prefactor": 14.2}, {"step": "2 H* → H2*", "times": "21/2", "values": "as above"}, {"step": "H2* → H2(g)", "times": "21/2", "values": "as above"}, {"step": "Ir* → Ir(s)", "values": "as above"}]}, "by_thermodynamics": {"about": "Each reactant's most favourable overall reaction by itself or with the film, whatever its rate, among the calculated solids and this network's gases, by rev-vdW-DF2's free energy at 300 °C.", "Ir(acac)3": {"reaction": "Ir(acac)3(g) → Ir(s) + 27/4 C(s) + 3 CO2(g) + 21/4 CH4(g)", "electronic energy, and free energy at 200, 300 and 400 °C with each gas at 1 bar, in eV": {"rev-vdW-DF2": [-4.68, -9.81, -10.78, -11.72], "r²SCAN+rVV10": [-4.52, -9.65, -10.61, -11.55], "optB88-vdW": [-4.56, -9.69, -10.65, -11.59], "RPBE": [-5.51, -10.64, -11.61, -12.55]}, "agreement": "The functionals agree on the sign at 300 °C, where they differ by up to 1.00 eV, or 9% of its mean size."}, "(CH3)2NNH2": {"reaction": "(CH3)2NNH2(g) → N2(g) + 2 CH4(g)", "electronic energy, and free energy at 200, 300 and 400 °C with each gas at 1 bar, in eV": {"rev-vdW-DF2": [-1.71, -3.26, -3.54, -3.81], "r²SCAN+rVV10": [-1.76, -3.32, -3.59, -3.87], "optB88-vdW": [-1.83, -3.38, -3.66, -3.94], "RPBE": [-2.3, -3.86, -4.13, -4.41]}, "agreement": "The functionals agree on the sign at 300 °C, where they differ by up to 0.59 eV, or 16% of its mean size."}}, "decomposition_in_the_gas": {"method": "Single points in Gaussian bases in our DFT code, on PBE0-D3(BJ) structures, for the single steps that a search with the learned potential OrbMol-v2 found likeliest. Saddles have transition-state theory's rates, and bonds that break without one a ceiling, from rejoining at every collision. The rates are for 10 Pa of the vapour in 100 Pa of N2, and are forward ones alone, so less is lost where the products rejoin. Surfaces, chains and routes of several steps aren't counted, and can be far faster. Against 5 measured rates of silanes' and aluminium alkyls' eliminations at high pressure, the rates were off by a mean factor of 18.1 in ωB97M-V, 19.8 in PBE0-D3(BJ) and 86.0 in r²SCAN-D4. As free-energy barriers, in ωB97M-V, 8 differences between them of over 0.2 eV (0.68 on average) were 29% off, and 100% had the right sign. So ωB97M-V missed our pass mark (tenfold, with differences under 50% off and 85% right in sign). No transition metal's rate was checked, nor the slowing at low pressure. These rates aren't in the simulation.", "Ir(acac)3": {"fastest_at_400_°C": "Ir(acac)3 → Ir(acac)2 + acac", "log10 of a ceiling on the calculated channels' forward rate per second at 200, 300 and 400 °C": {"ωB97M-V": [-12.3, -6.2, -2.0], "PBE0-D3(BJ)": [-11.5, -5.6, -1.4], "r²SCAN-D4": [-12.6, -6.5, -2.2], "ωB97M(2)": [-14.3, -7.9, -3.4]}}, "(CH3)2NNH2": {"fastest_at_400_°C": "(CH3)2NNH2 → N(CH3)2 + NH2", "log10 of a ceiling on the calculated channels' forward rate per second at 200, 300 and 400 °C": {"ωB97M-V": [-9.6, -4.9, -1.7], "PBE0-D3(BJ)": [-8.5, -4.0, -1.1], "r²SCAN-D4": [-6.3, -2.5, 0.1], "ωB97M(2)": [-10.2, -5.3, -2.0], "CCSD(T)": [-9.4, -4.7, -1.6]}}}}, "simulated_growth": {"about": "Simulated every 25 °C. Growth is the metal's atoms a nm² in the last cycle, and counts from 0.15. It's unlimited, as in chemical vapour deposition, if it's over 30 or if a dose of the precursor by itself still deposits over a quarter as much after 200 to 1,900 s of it, on the shared steps, which lack any traps or routes that this cycle's add. That deposit may then still be changing, by tenfold or more. What one reactant deposits otherwise is named at about that share, and etching is a net loss of the metal. Such rates assume an endless supply of gas. Self-limited growth needn't be saturated, since the cycle may clear the residues that stop a reactant by itself. A window is where growth is self-limited, the metal's share of the deposit is within 9 at.% of the film's, the precursor doesn't go on depositing with its residues, and no foreign solid is named. One is named only if it's favoured at the end of every dose (in unlimited growth, of the precursor's), among the elements and the incomplete set of compounds, nearly all binary, that were calculated. The face also has to hold over one atom a nm² of each of its foreign elements, even if only in whole ligands, so a solid may be favoured within a window too. Of several, the one that gains most for each of its atoms is named, though another may be more stable. All four functionals put every checked deposition from a halide, a carbonyl or RuO4 too far uphill, by about half of its enthalpy's mean size, so a lack of growth, or etching, may be false even where they agree.", "doubt": "The precursor's carbon has no sink in the model's main runs, so any that stays shuts the face, and limits the growth by assumption. A lack of deposition by the precursor alone, or a window's upper end, is therefore no sign that it's stable. In the other limit, if its carbon can also become graphite with no barrier, which may be too easy, the precursor alone first goes on depositing at 225 °C in rev-vdW-DF2. Only bare C atoms and chains become graphite, so any other fragments can jam the face, and delay that by over 100 K.", "rev-vdW-DF2": {"outcomes": {"50 to 200 °C": "no growth of Ir, with solid C favoured", "225 to 650 °C": "self-limited growth, with solid C favoured"}, "°C": [100, 150, 200, 250, 300, 350, 400], "Ir in a cycle": [0, 0, 0, 0.64, 0.87, 0.82, 0.79], "Ir from the precursor alone, with no sink for its carbon": [0, 0, 0, 0, 0, 0, 0], "Ir from the precursor alone, if its residues can form solids, and its carbon graphite, with no barrier": [0, 0, 0.04, 0.46, 3.3, 21, 100], "C left in broken ligands by its first dose": [14, 13, 11, 7.3, 5.6, 4.8, 4.3], "at_200_°C_where_the_cycles_give_no_growth": {"left_on_each_nm2": {"N*": 6.9, "CNH*": 3.6, "CNH2*": 2.9, "CN*": 0.18}, "most_limiting_step": "CN* + H* → HCN*, in the dose and purge of (CH3)2NNH2. Its barrier on the bare face is 0.95 eV. Made ten times faster both ways, it raises the growth a few cycles later from 1.7e-05 to 0.21, the most of 63 tried that pile up no residue. Over the last 20 of 200 more cycles the mean growth is 0.21 with that haste, and 1.7e-05 without."}}, "r²SCAN+rVV10": {"outcomes": {"50 to 200 °C": "no growth of Ir, with solid C favoured", "225 to 650 °C": "self-limited growth, with solid C favoured"}, "°C": [100, 150, 200, 250, 300, 350, 400], "Ir in a cycle": [0, 0, 0, 0.44, 0.91, 1.1, 1.1], "Ir from the precursor alone, with no sink for its carbon": [0, 0, 0, 0, 0, 0, 0], "Ir from the precursor alone, if its residues can form solids, and its carbon graphite, with no barrier": [0, 0, 0.011, 0.15, 1.3, 10, 66], "C left in broken ligands by its first dose": [14, 14, 11, 8.3, 7.1, 7.4, 6.6], "at_200_°C_where_the_cycles_give_no_growth": {"left_on_each_nm2": {"N*": 6.8, "CNH2*": 3.8, "CNH*": 2.1, "NH*": 0.3}, "most_limiting_step": "CN* + H* → HCN*, in the dose and purge of (CH3)2NNH2. Its barrier on the bare face is 1.07 eV. Made ten times faster both ways, it raises the growth a few cycles later from 0.0015 to 0.11, the most of 45 tried that pile up no residue. Over the last 20 of 200 more cycles the mean growth is 0.11 with that haste, and 0.0015 without."}}, "optB88-vdW": {"outcomes": {"50 to 250 °C": "no growth of Ir, with solid C favoured", "275 to 575 °C": "self-limited growth, with solid C favoured", "600 to 650 °C": "no growth of Ir, with solid C favoured"}, "°C": [100, 150, 200, 250, 300, 350, 400], "Ir in a cycle": [0, 0, 0, 0, 0.59, 0.72, 0.73], "Ir from the precursor alone, with no sink for its carbon": [0, 0, 0, 0, 0, 0, 0], "Ir from the precursor alone, if its residues can form solids, and its carbon graphite, with no barrier": [0, 0, 0.055, 0.58, 4.2, 26, 120], "C left in broken ligands by its first dose": [14, 13, 12, 9.1, 7.1, 5.4, 4.2], "at_250_°C_where_the_cycles_give_no_growth": {"left_on_each_nm2": {"N*": 6.2, "CNH*": 4.5, "CN*": 1.9}, "most_limiting_step": "CN* + H* → HCN*, in the dose and purge of (CH3)2NNH2. Its barrier on the bare face is 1.04 eV. Made ten times faster both ways, it raises the growth a few cycles later from 0.0019 to 0.49, the most of 65 tried that pile up no residue. Over the last 20 of 200 more cycles the mean growth is 0.49 with that haste, and 0.0019 without."}}, "RPBE": {"outcomes": {"50 to 250 °C": "no growth of Ir, with solid C favoured", "275 to 650 °C": "no growth of Ir"}, "°C": [100, 150, 200, 250, 300, 350, 400], "Ir in a cycle": [0, 0, 0, 0, 0, 0, 0], "Ir from the precursor alone, with no sink for its carbon": [0, 0, 0, 0, 0, 0, 0], "Ir from the precursor alone, if its residues can form solids, and its carbon graphite, with no barrier": [0, 0, 0, 0, 0, 0, 0], "C left in broken ligands by its first dose": [0, 0, 0, 0, 0, 0, 0], "at_400_°C_where_the_cycles_give_no_growth": {"left_on_each_nm2": {"N*": 3.9, "CN*": 0.34}}}, "rev-vdW-DF2, if every adsorbate crowds every other": {"50 to 150 °C": "no growth of Ir, with solid C favoured", "175 °C": "no growth of Ir", "200 to 225 °C": "no growth of Ir, with solid C favoured", "250 to 400 °C": "no growth of Ir", "425 to 650 °C": "self-limited growth"}}, "one_simulated_cycle": {"about": "Cycle 3 of rev-vdW-DF2's simulation at 325 °C, on each nm². Only the largest amounts are given.", "doses": [{"dose": "Ir(acac)3", "gases_given_off_less_taken_up": {"H2(g)": 6.0, "CO(g)": 5.1, "HCN(g)": 5.0, "Ir(acac)3(g)": -0.86}, "left_after_its_purge": {"C*": 3.3, "N*": 2.1, "CH*": 0.92}}, {"dose": "(CH3)2NNH2", "gases_given_off_less_taken_up": {"H2(g)": 3800, "(CH3)2NNH2(g)": -2900, "CH3NCH2(g)": 2000, "HCN(g)": 1800, "NH3(g)": 1200, "N2(g)": 400, "CH2NH(g)": 1.1}, "left_after_its_purge": {"N*": 5.5, "CN*": 1.6}}]}, "simulated_window_up_to_400_°C": {"rev-vdW-DF2": "none", "r²SCAN+rVV10": "none", "optB88-vdW": "none", "RPBE": "none", "agreement": "No functional has one.", "rev-vdW-DF2, if every adsorbate crowds every other": "none", "self-limited growth, without the window's other conditions": {"rev-vdW-DF2": "225 to 400 °C", "r²SCAN+rVV10": "225 to 400 °C", "optB88-vdW": "275 to 400 °C", "RPBE": "none"}}}